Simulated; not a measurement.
{"formula": "La3NiGa2", "space_group": "Pnma", "property": "plasma frequency and Fermi velocity", "method": {"name": "r²SCAN", "program": "The DFT code and BoltzTraP2 26.3.1", "known_error": "In our tests on 28 metals, its plasma frequencies missed the measured ones by 13% in the median and were mostly too high, most of all in the magnets Fe and FeSn, at 1.7 and 2.6 times the measured."}, "notes": ["BoltzTraP2 interpolated the bands from 1080 irreducible k-points. The sums over the Fermi surface are at 300 K, without spin–orbit coupling. The plasma frequency is Drude's, unscreened. All electrons are taken to have one mean free path λ, which isn't calculated. Correlations that make electrons heavier are left out."], "values": {"plasma_frequency_eV": 1.85, "rms_fermi_velocity_1e5_m_per_s": 2.22, "resistivity_times_mean_free_path_1e-16_ohm_m2": 34.4, "lowest_plasma_frequency_eV": 1.31, "highest_plasma_frequency_eV": 2.28, "resistivity_times_mean_free_path_along_best_axis_1e-16_ohm_m2": 23.2, "resistivity_times_mean_free_path_along_worst_axis_1e-16_ohm_m2": 64.4}, "structure": {"cell": {"a": 12.319, "b": 4.345, "c": 11.907}, "sites": [["La", "4c", 0.0468, 0.25, 0.1287], ["La", "4c", 0.234, 0.25, 0.7953], ["La", "4c", 0.3835, 0.25, 0.0514], ["Ni", "4c", 0.1276, 0.25, 0.3736], ["Ga", "4c", 0.3026, 0.25, 0.4936], ["Ga", "4c", 0.4817, 0.25, 0.8125]], "relaxed_in": "r²SCAN", "starting_structure": "a calculated one from the Alexandria database"}, "ground_state": {"method": "r²SCAN", "program": "dft", "energy_above_hull_meV_per_atom": 23, "magnetic_order": "none"}, "notes_on_the_results": {"notes": ["The plasma frequency is 2.28 eV along b, 1.84 along a and 1.31 along c, with a root mean square of 1.85. On their own k-mesh, these sums have 0.70 states per eV and atom at the Fermi level.", "The resistivity times λ is 23.2 × 10⁻¹⁶ Ω m² along b, 35.1 along a and 64.4 along c, with a harmonic mean of 34.4."]}, "run_times": {"this_property": ["r²SCAN single point with band energies, 10 runs (24 atoms, 84 k-points): from 33 s (bands at 32 k-points) to 2.9 min (bands at 540 k-points) on 16 vCPUs (Intel Xeon), summing to 20 min.", "BoltzTraP2, band interpolation and Boltzmann transport, 5 runs (24 atoms, 16 bands): from 4 s (32 irreducible k-points) to 8 s (1,080 irreducible k-points) on 4 vCPUs (AMD EPYC), summing to 26 s.", "Together these used 5.3 vCPU-hours."]}}